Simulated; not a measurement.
{"formula": "ThMgIr2H6", "space_group": "R-3m", "property": "effective masses", "method": {"name": "r²SCAN without spin–orbit coupling or phonons, as the bare bands' conductivity masses, averaged over each edge's carriers at 300 K", "program": "The DFT code and BoltzTraP2 26.3.1", "known_error": "We have no test on the bands of thorium, whose masses depend strongly on the functional."}, "notes": ["A carrier's mass is the harmonic mean over directions.", "The distance to the next band is the least at one k-point, among the states within 0.1 eV of the edge.", "Spin–orbit coupling splits a degenerate valence top, and can make the holes' density-of-states mass lighter.", "In reality an actinide's 5f bands are much changed by spin–orbit coupling and by correlation, which are left out, so the figures for any edge that is made of them are only a rough guide.", "Coordinates of k are in the reciprocal axes of the conventional cell.", "The remaining notes are on the crystal's structure and ground state.", "With spin–orbit coupling a gap in r²SCAN is usually too narrow, so it needn't be nearer the real one than the gap without."], "values": {"electron_mass_mₑ": 0.71, "electron_masses_by_direction_mₑ": {"in the ab plane": 0.77, "along c": 0.62}, "electron_density_of_states_mass_mₑ": 4.2, "effective_density_of_conduction_states_at_300_K_per_cm3": 2.2e+20, "conduction_bottom_at": "zone-boundary point k = (0.5, 0, 0.5)", "distance_to_the_next_conduction_band_eV": 0.75, "hole_mass_mₑ": 0.4, "hole_masses_by_direction_mₑ": {"in the ab plane": 0.36, "along c": 0.53}, "hole_density_of_states_mass_mₑ": 0.74, "effective_density_of_valence_states_at_300_K_per_cm3": 1.6e+19, "valence_top_at": "zone-boundary point k = (0, 0, 1.5)", "distance_to_the_next_valence_band_eV": 0.0}, "structure": {"cell": {"a": 4.582, "c": 15.84}, "sites": [["Th", "3a", 0, 0, 0], ["Mg", "3b", 0, 0, 0.5], ["Ir", "6c", 0, 0, 0.2128], ["H", "18h", 0.1612, 0.8388, 0.396]], "relaxed_in": "r²SCAN", "starting_structure": "a calculated one from the Alexandria database"}, "ground_state": {"method": "r²SCAN", "program": "dft", "energy_above_hull_meV_per_atom": 0, "magnetic_order": "none"}, "notes_on_the_results": {"notes": ["Two bands meet at the valence top, to within 5 meV.", "The remaining notes are on the crystal's structure and ground state.", "At its size, the gap in r²SCAN is typically 20 to 40% too narrow, by our tests, and can be under half the real one."]}, "run_times": {"this_property": ["r²SCAN single point with band energies, 3 runs (10 atoms, 245 k-points): from 5 s (bands at 1 k-point) to 14 s (bands at 69 k-points) on 4 vCPUs (Intel Xeon), summing to 27 s.", "r²SCAN single point with band energies, 4 runs (10 atoms, 245 k-points): from 6 s (bands at 320 k-points) to 14 s (bands at 283 k-points) on 16 vCPUs (Intel Xeon), summing to 43 s.", "BoltzTraP2, band interpolation and Boltzmann transport (10 atoms, 4 bands, 645 irreducible k-points): 24 s on 4 vCPUs (AMD EPYC).", "Together these used 15 vCPU-minutes."]}}